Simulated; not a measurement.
{"formula": "YPd4Al3", "space_group": "R-3m", "property": "orbital make-up of the electronic states", "method": {"name": "r²SCAN, with Löwdin's projections of the states", "program": "our DFT code", "known_error": "In our tests on 61 crystals, our DFT code and VASP agreed within 0.05 eV on a centre and 1 point on a share nine times in ten, but another choice of orbitals often changes a share by 10 to 60% of itself, and typically moves a centre by 0.1 eV, or by 0.3 for an early metal's d and 0.7 for a metal's p."}, "notes": ["Our DFT code projects the states on free atoms' orbitals, made orthogonal by Löwdin's method, and our own script averages over energy, so counts and shares are approximate.", "A shell's centre is the mean energy of the middle 80% of its filled states, over all its element's atoms, and its marks are the means around their 10% and 90% points. Its count includes its share of the bonds, so a formally empty shell has one too.", "Energies are from the Fermi level, and states are counted down to −12 eV, or −17 for Y 4d and Al 3p. A shell may have gaps between its marks, so its centre is a mean and needn't be a level. Weight in a distant band can pull a mark far out, and the centre too.", "Densities of states are of both spins, and are converged to about 5%, except beside narrow peaks and in dips. Those at the Fermi level are averaged over about 0.1 eV, so beside a steep edge they take in its tail.", "The rest of the states lies in shells that aren't named, such as most elements' outer s, or in no orbital, as between the atoms. Most metals' empty p shells aren't projected on, so their neighbours' counts and shares take in part of that weight.", "The d shell of Y is wide enough to take in part of the neighbours' states, so its weight in the filled states and at the Fermi level can be too high."], "structure": {"cell": {"a": 4.285, "c": 25.168}, "sites": [["Y", "3a", 0, 0, 0], ["Pd", "6c", 0, 0, 0.1338], ["Pd", "6c", 0, 0, 0.4024], ["Al", "3b", 0, 0, 0.5], ["Al", "6c", 0, 0, 0.2413]], "relaxed_in": "r²SCAN", "starting_structure": "a calculated one from the Alexandria database"}, "values": {"filled_shells": {"Y 4d": {"electrons_per_atom": 1.9, "centre_eV": -2.16, "lower_mark_eV": -5.4, "upper_mark_eV": -0.3}, "Pd 4d": {"electrons_per_atom": 9.3, "centre_eV": -3.87, "lower_mark_eV": -5.6, "upper_mark_eV": -2.4}, "Al 3p": {"electrons_per_atom": 2.2, "centre_eV": -3.73, "lower_mark_eV": -7.2, "upper_mark_eV": -0.6}}, "states_at_the_fermi_level_per_eV_per_atom": 0.32, "mean_states_per_eV_per_atom_in_ranges_from_the_fermi_level": {"−1.5 to 0 eV": 0.4, "−0.3 to 0 eV": 0.35, "0 to 0.3 eV": 0.37, "0 to 1.5 eV": 0.41}, "shares_at_the_fermi_level_percent": {"Al 3p": 33, "Y 4d": 26, "Pd 4d": 22, "the rest": 19}, "states_at_the_fermi_level_per_eV_per_atom_of_its_element": {"Y 4d": 0.66, "Pd 4d": 0.14, "Al 3p": 0.29}}, "ground_state": {"method": "r²SCAN", "program": "our DFT code", "energy_above_hull_meV_per_atom": 47, "magnetic_order": "none"}, "notes_on_the_results": {"notes": ["Within 1.5 eV of the Fermi level the density of states, per eV and atom and averaged over about 0.1 eV, is highest (0.53) at −0.80 eV. Within 1.5 eV of the Fermi level it is lowest (0.29) at the lower end of that range."]}, "run_times": {"this_property": ["Our DFT code, r²SCAN single point with density of states (8 atoms, 10×10×10 k-mesh, 18×18×18 k-mesh for the density of states): 25 s on 16 vCPUs (AMD EPYC)."]}}